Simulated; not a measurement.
{"formula": "LiScIrSb", "space_group": "F-43m", "property": "refractive index and optical absorption", "method": {"name": "r²SCAN by independent particles, moved to HSE06's gap, without excitons, local fields, phonons or spin–orbit coupling", "program": "dft", "known_error": "In our tests on 54 crystals with direct gaps over 1.2 eV, it missed the refractive index measured below the gap by 3% on average, while Abbe numbers were about a quarter too high, and absorption near the edge was often only half the measured."}, "notes": ["The onsets share the error of HSE06's gap. In our tests on nine compounds of Pd, Pt or Ir without moments, none an oxide, fluoride or chloride, HSE06 missed the measured gap by 0.3 eV on average, either way."], "caution": "Some of these results are doubtful; see the notes after them.", "values": {"refractive_index_at_long_wavelengths": 3.94, "electronic_permittivity": 15.6, "refractive_index_at_589_nm": 4.7, "abbe_number": null, "onset_of_direct_absorption_at_1_per_μm_eV": 1.54, "onset_above_band_gap_eV": 0.15, "onset_of_direct_absorption_at_10_per_μm_eV": 1.61, "direct_absorption_at_589_nm_per_μm": 16, "efficiency_of_an_ideal_solar_cell_0.5_μm_thick_by_direct_absorption_percent": 27.6}, "structure": {"cell": {"a": 6.415}, "sites": [["Li", "4a", 0, 0, 0], ["Sc", "4c", 0.25, 0.25, 0.25], ["Ir", "4b", 0.5, 0.5, 0.5], ["Sb", "4d", 0.75, 0.75, 0.75]], "relaxed_in": "r²SCAN", "starting_structure": "a calculated one from the Open Quantum Materials Database"}, "ground_state": {"method": "r²SCAN", "program": "dft", "energy_above_hull_meV_per_atom": 37, "magnetic_order": "none"}, "notes_on_the_results": {"notes": ["Every transition is moved up by 0.29 eV, which makes the least direct gap 1.54 eV, as in HSE06. The band gap in HSE06 is 1.39 eV, and without phonons nothing is absorbed between the two.", "The transition across r²SCAN's least direct gap, at Γ, is allowed: its Kane energy 2|p|²/m is 3.30 eV, as a mean over polarisations. That is summed over the 3 transitions within about 0.03 eV of the lowest.", "Up to 9 eV, the mean ε₂, smoothed by 0.1 eV, has 6 peaks, of which the lowest in energy and the most prominent are 23 at 3.0 eV, 23 at 5.0 eV, 15 at 5.7 eV and 13 at 7.0 eV.", "Light of 589 nm lies above the direct gap, so the index there is the real part of a complex one, which we haven't tested and which can change fast with the wavelength. The index rises by 0.0503 from 656 to 486 nm, for an Abbe number of 73.8, which doesn't count, since the crystal absorbs at or near those wavelengths.", "Sunlight (AM1.5G) offers 33.1 mA/cm² above the band gap of 1.39 eV, of which a film 500 nm thick on a mirror, with no reflection at its front, absorbs 27.5 by direct transitions. With only the radiative loss of a perfect absorber with that gap, a film's efficiency would be 27.6%.", "Spin–orbit coupling, which is left out, narrows the least direct gap by 0.12 eV, and may move the onsets by as much.", "The remaining notes are on the crystal's structure and ground state.", "Without spin–orbit coupling, a narrow gap in r²SCAN of a compound of Sb, Te, Hg or Tl can be too wide as well as too narrow."]}, "run_times": {"this_property": ["HSE06 single point with band energies (4 atoms, 6×6×6 k-mesh, bands at 1 k-point): 13 s on 16 vCPUs (Intel Xeon).", "r²SCAN single point with independent-particle optics (4 atoms, 6×6×6 k-mesh, 48 bands, k·p interpolation between the k-points): 33 s on 4 vCPUs (Intel Xeon).", "r²SCAN single point with independent-particle optics (4 atoms, 6×6×6 k-mesh, 1 k-point for the optics, 17 empty bands): 7 s on 4 vCPUs (Intel Xeon).", "Together these used 6.1 vCPU-minutes."]}}